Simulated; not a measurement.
{"step": "Ir(MeCp)(cod)* → Ir(MeCp)* + cod*", "covered_by": "NH*, 6 in the cell, or 3.7 a nm²", "abbreviations": {"MeCp": "methylcyclopentadienyl, C6H7", "cod": "1,5-cyclooctadiene, C8H12"}, "face": "Ir(111)", "about": "Part of a network of reactions for the thermal atomic layer deposition of Ir on itself. The slab was cut from the crystal at rev-vdW-DF2's lattice (a = 3.859 Å), and is 11.1 Å thick, with its lowest 67% of atoms held. In rev-vdW-DF2's tests of this slab with Cl, CO and an adatom, a finer k-mesh than the energies' moved an energy of adsorption by up to 0.02 eV (1.0%), a wider cell (where the site was the same) by 0.05 eV (2.3%), and more held layers by 0.06 eV (2.9%), where the percentages are of those energies' mean size.", "method": "Plane-wave PAW DFT in our DFT code. rev-vdW-DF2 made the structures and vibrations, from starts that learned potentials proposed, and r²SCAN+rVV10, optB88-vdW and RPBE are single points on those structures. optB88-vdW is close kin to rev-vdW-DF2, so their agreement shows little. RPBE has no dispersion, so it binds large fragments too weakly, to the slab and to each other. A star marks what is adsorbed. Energies are electronic, with no zero-point energy unless they say so. PET-MAD ran with D3 dispersion. The slab is Ir150, with its lowest 100 atoms held, in a cell of 1.61 nm² by 32.5 Å, with a dipole correction. Its k-mesh is 2×2 shifted for structures and 3×3 shifted for energies, which are extrapolated from a Gaussian smearing of 0.2 eV. Each energy had a search for lower electronic states. rev-vdW-DF2's also tested for a magnet, and the other methods have spin only where it found one. In a bond or a structure the slab's atoms are marked (s) and the layer's (l), and z is from the slab's highest atom under the layer alone. Atoms count as bonded within 1.22 times the sum of their covalent radii plus 0.1 Å, and hollows of different stacking aren't told apart. Wavenumbers are with the slab held still, so by the reduced mass the stretch of a bond to one of its atoms is too low, by up to about half where that atom is much the lighter. The layer is held still too, so the stretch of a heavy atom's bond to one of its light atoms can be several times too low. The layer's copies are spectators, and whatever the equation names is added to them. Every structure has that same count, which stay whole on the slab but are arranged anew, and its energy is taken against the layer alone, as its own search arranged it, which needn't be the lowest way. What is added can squeeze the spectators into the rest of a small cell, which can cost more than on a wide face at this coverage. Only a metal atom that is added, bare or in a complex, may bond to spectators, and not if one of its ligands is their like. Any other bond to one counts as another species, and so as another step. Whether such a layer would form, or last at a process's temperature, isn't tested here. Each reactant and product is at its lowest found, in a cell of its own with the whole layer. But Ir(MeCp)(cod)* was sought by landing the free molecule, so a lower form may lie behind a barrier. A path may pass through such a form, and the values still count from the given one.", "the_layer_alone_in_rev-vdW-DF2": {"copies_by_their_bonds": {"N to 3 Ir": 6}}, "search": "The learned potential PET-MAD began 32 scans, tried tops in 112 further arrangements of the spectators, and refined the lowest. DFT tried 3 of its lowest paths, and a lower one may exist. Moves between sites, of the spectators too, are taken to be faster than the step.", "known_errors": ["Against 15 barriers of small molecules on Ru, Rh, Ir and NiAl, derived from measurements (three are those of functionals that match molecular beams, one of them RPBE), the mean absolute error was 0.41 eV (46% of the mean size) in rev-vdW-DF2, 0.50 (55%) in r²SCAN+rVV10, 0.35 (39%) in optB88-vdW and 0.16 (18%) in RPBE. On average rev-vdW-DF2 put the 7 from the gas 0.56 eV (77%) too low, the 5 splittings on the surface 0.29 eV (31%) too low and the 3 recombinations 0.28 eV (22%) too high. In rev-vdW-DF2, 29 differences between them of over 0.2 eV (0.87 on average) were 58% off, and 86% had the right sign. So rev-vdW-DF2 missed our pass mark (0.2 eV and 25%, with differences under 50% off and 85% right in sign). RPBE met it. Trends between faces are barely tested. No measured case had a halogen, a precursor or a large ligand, or was on Mo or a silicide.", "In all 26 whole reactions that were checked against tabulated enthalpies (of metal halides, carbonyls and RuO₄), all four methods put the way from the gaseous precursor to the film too far uphill, by a mean 1.6 to 1.9 eV a molecule (47% to 57% of the mean size). Their spread doesn't show this error, and how it's shared among the steps is unknown.", "That check is of clean faces. Among spectators only two values were checked, water's binding among O on Ru and CO's barrier to burning among O on Rh (with 0.44 of a layer, against the measured 0.5), and the mean absolute error was 0.18 eV (20% of the mean size) in rev-vdW-DF2, 0.33 (37%) in r²SCAN+rVV10, 0.18 (21%) in optB88-vdW and 0.27 (30%) in RPBE. These are too few for a pass.", "A lower arrangement may exist. A fragment that is no step's reactant has seldom had such a start.", "Of 161 random states and tops on covered faces, a search twice as long from another seed found one lower by over 0.1 eV for 29 (18%), by 1.12 eV at most, and only a higher one for 25. It found one for 1 of the 2 that had none.", "In 14 random cases with no spin in the narrower cells, VASP's r²SCAN+rVV10 gave the saddles' heights over their two ends within 0.008 eV of this program's on average (1.0% of their mean size), and 0.04 eV at worst."], "outcome": "On the lowest proposed path DFT couldn't converge this step's saddle, so the barrier is only an estimate, which may be too high or too low. The top is no stationary point: DFT relaxed it with its reacting coordinates held where PET-MAD's path was highest, and with springs on any other bond within the adsorbate that was about to part. Its distances from the slab were held too, as a first relaxation slid away from that point or was otherwise unsound. ", "top_above_the_reactants_eV": {"clean": {"rev-vdW-DF2": 1.68, "r²SCAN+rVV10": 1.67, "optB88-vdW": 1.69, "RPBE": 2.18}}, "top_above_the_free_molecule_eV": {"clean": {"rev-vdW-DF2": 0.39, "r²SCAN+rVV10": 0.03, "optB88-vdW": 0.32, "RPBE": 2.62}}, "in_rev-vdW-DF2": {"apart": {"Ir(MeCp)(cod)*": "no bond to the slab"}, "at_the_top": {"own_bonds_Å": {"Ir1–C6": 2.26, "C2–C6": 1.49, "Ir1–C7": 2.19, "C6–C7": 1.45, "Ir1–C9": 2.27, "C7–C9": 1.43, "Ir1–C11": 2.15, "C9–C11": 1.43, "Ir1–C13": 2.2, "C6–C13": 1.41, "C11–C13": 1.47, "C15–C17": 1.34, "C17–C19": 1.5, "C19–C22": 1.54, "Ir1–C25": 2.08, "C22–C25": 1.51, "Ir1–C27": 2.06, "C25–C27": 1.46, "C27–C29": 1.52, "C15–C32": 1.5, "C29–C32": 1.53}, "bader_charge_e": 0.05, "bader_charges_e": {"Ir1": 0.39, "C2": 0.04, "C6": -0.05, "C7": -0.1, "C9": -0.09, "C11": -0.08, "C13": -0.09, "C15": -0.04, "C17": -0.04, "C19": 0.06, "C22": 0.07, "C25": -0.16, "C27": -0.2, "C29": 0.05, "C32": 0.05}, "work_function_eV": {"the_layer_alone": 4.24, "with_it": 3.92}, "wavenumbers_cm-1": "89i 18 27 30 36 46 46 53 85 100 131 168 179 201 217 264 297 299 316 341 354 381 399 437 467 487 548 554 602 617 667 709 736 757 782 801 818 818 822 855 872 879 889 912 957 959 969 978 986 990 1002 1013 1024 1035 1056 1087 1143 1172 1182 1200 1205 1209 1219 1256 1287 1292 1307 1323 1332 1339 1344 1349 1356 1363 1386 1404 1416 1429 1434 1443 1458 1478 1640 2737 2820 2882 2888 2909 2912 2913 2918 2939 2947 2965 3002 3004 3015 3017 3036 3124 3133 3144", "to_the_nearest_spectators_Å": ["H3–H(l) 2.32", "Ir1–H(l) 2.50", "H3–H(l) 2.89"]}}, "notes": ["Ir(MeCp)(cod)* is bound differently on the clean face (C to 1 Ir), so the two faces' values are of unlike states.", "On the clean face, the reactants are still whole on both sides of the saddle, so it only changes how they're bound.", "In RPBE the reactant lies above the free molecule at this structure, so barriers and rates from that state mean little there."], "run_times": ["a search for a fragment's layers with the learned potential PET-MAD (200 atoms): 5,851 s on 16 vCPUs (AMD EPYC).", "anneals by molecular dynamics, and relaxations with a learned potential, and not DFT (162 atoms): 202 s on one shared H100.", "relaxations with a learned potential, and not DFT (162 atoms): 1 s on one shared H100.", "rev-vdW-DF2 relaxation of a slab in our DFT code, 5 runs (162 atoms): 219 to 295 s each on 16 vCPUs (AMD EPYC, Intel Xeon).", "a run of our DFT code that needed more memory, 3 runs (162 to 196 atoms): 265 to 349 s each on 16 vCPUs (AMD EPYC).", "rev-vdW-DF2 single point on a slab in our DFT code, with a search for lower electronic states, 2 runs (162 atoms): 862 to 880 s each on 32 vCPUs (AMD EPYC).", "a search for a fragment's poses with the learned potential PET-MAD (184 atoms): 1,918 s on 16 vCPUs (AMD EPYC).", "a search for a step's saddles with the learned potential PET-MAD, 2 runs (184 to 196 atoms): 6,181 to 13,640 s each on 16 vCPUs (AMD EPYC, Intel Xeon).", "a search for a fragment's poses among spectators with the learned potential PET-MAD (196 atoms): 1,055 s on 16 vCPUs (Intel Xeon).", "rev-vdW-DF2 search for a saddle and its ends in our DFT code, with the learned potential PET-MAD choosing the steps, 2 runs (196 atoms): 22,037 to 35,630 s each on 16 vCPUs (AMD EPYC, Intel Xeon).", "r²SCAN+rVV10 single point on a slab in our DFT code, with a search for lower electronic states, 2 runs (162 to 196 atoms): 1,064 to 1,765 s each on 16 vCPUs (AMD EPYC, Intel Xeon).", "optB88-vdW single point on a slab in our DFT code, with a search for lower electronic states, 2 runs (162 to 196 atoms): 295 to 370 s each on 16 vCPUs (AMD EPYC).", "RPBE single point on a slab in our DFT code, with a search for lower electronic states, 2 runs (162 to 196 atoms): 247 to 452 s each on 16 vCPUs (AMD EPYC, Intel Xeon).", "rev-vdW-DF2 single point on a slab in our DFT code, with a search for lower electronic states (162 atoms): 137 s on 16 vCPUs (AMD EPYC).", "rev-vdW-DF2 relaxation of a held top in our DFT code, with the learned potential PET-MAD choosing the steps, 2 runs (196 atoms): 351 to 601 s each on 16 vCPUs (Intel Xeon).", "a run of our DFT code that needed more memory (196 atoms): 1,078 s on 32 vCPUs (AMD EPYC).", "rev-vdW-DF2 single point on a slab in our DFT code, with a search for lower electronic states (196 atoms): 867 s on 60 vCPUs (AMD EPYC).", "rev-vdW-DF2 force constants of an adsorbate by finite differences in our DFT code, 6 runs (196 atoms): 2,134 to 8,418 s each on 16 vCPUs (AMD EPYC, Intel Xeon)."]}